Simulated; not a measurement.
{"formula": "HfSeS", "space_group": "C2/m", "property": "orbital make-up of the electronic states", "method": {"name": "r²SCAN+rVV10, with Löwdin's projections of the states", "program": "our DFT code", "known_error": "In our tests on 61 crystals, our DFT code and VASP agreed within 0.05 eV on a centre and 1 point on a share nine times in ten, but another choice of orbitals often changes a share by 10 to 60% of itself, and typically moves a centre by 0.1 eV, or by 0.3 for an early metal's d and 0.7 for a metal's p."}, "notes": ["Our DFT code projects the states on free atoms' orbitals, made orthogonal by Löwdin's method, and our own script averages over energy, so counts and shares are approximate.", "A shell's centre is the mean energy of the middle 80% of its filled states, over all its element's atoms, and its marks are the means around their 10% and 90% points. Its count includes its share of the bonds, so a formally empty shell has one too.", "Energies are from the valence-band top, and states are counted down to −17 eV. A shell may have gaps between its marks, so its centre is a mean and needn't be a level. Weight in a distant band can pull a mark far out, and the centre too.", "The shares of the highest filled and the lowest empty state are means over any states that are degenerate with them. Those within 0.3 eV can differ, since a flatter band nearby can outweigh that state.", "The rest of the states lies in shells that aren't named, such as most elements' outer s, or in no orbital, as between the atoms. Most metals' empty p shells aren't projected on, so their neighbours' counts and shares take in part of that weight.", "These states are calculated without spin–orbit coupling, which would split Hf 5d and Se 4p."], "caution": "The crystal's structure or ground state is in some doubt; see the notes after the results.", "structure": {"cell": {"a": 12.631, "b": 3.69, "c": 6.39, "beta": 98.25}, "sites": [["Hf", "2a", 0, 0, 0], ["Hf", "2d", 0, 0.5, 0.5], ["Se", "4i", 0.1277, 0, 0.3701], ["S", "4i", 0.388, 0, 0.1356]], "relaxed_in": "r²SCAN+rVV10", "starting_structure": "a calculated one from the Alexandria database"}, "values": {"filled_shells": {"Hf 5d": {"electrons_per_atom": 2.6, "centre_eV": null, "lower_mark_eV": null, "upper_mark_eV": -1.8}, "Se 4p": {"electrons_per_atom": 4.5, "centre_eV": -2.43, "lower_mark_eV": -4.2, "upper_mark_eV": -0.9}, "S 3p": {"electrons_per_atom": 4.6, "centre_eV": -2.87, "lower_mark_eV": -4.5, "upper_mark_eV": -1.2}}, "shares_within_0.3_eV_of_the_valence_band_top_percent": {"Se 4p": 65, "S 3p": 30, "Hf 5d": 3, "the rest": 2}, "shares_within_0.3_eV_of_the_conduction_band_bottom_percent": {"Hf 5d": 74, "Se 4p": 12, "S 3p": 7, "the rest": 8}, "shares_of_the_highest_filled_state_percent": {"Se 4p": 80, "S 3p": 18, "the rest": 2}, "shares_of_the_lowest_empty_state_percent": {"Hf 5d": 76, "Se 4p": 10, "S 3p": 7, "the rest": 7}}, "ground_state": {"method": "r²SCAN+rVV10", "program": "our DFT code", "energy_above_hull_meV_per_atom": 12, "magnetic_order": "none"}, "notes_on_the_results": {"notes": ["Part of Hf 5d lies far down, among the s bands, which pull its lower mark down to −11.4 eV, and can pull its centre too, which comes out at −3.86 eV, so neither is given as a value.", "The remaining notes are on the crystal's structure and ground state.", "Another structure of this formula, one from the Materials Project in space group P3m1, lies 10 meV per atom below the crystal.", "At its size, the gap in r²SCAN+rVV10 is typically 20 to 40% too narrow, by our tests, and can be under half the real one."]}, "run_times": {"this_property": ["Our DFT code, r²SCAN+rVV10 single point with density of states (6 atoms, 320 k-points, 2,304-point k-mesh for the density of states): 27 s on 16 vCPUs (AMD EPYC)."]}}